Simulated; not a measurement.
{"formula": "Ta4V2Ga3C3", "space_group": "C2/c", "property": "relaxed structure and formation energy", "method": {"name": "r²SCAN", "program": "dft", "known_error": "On alloys and other crystals with few anions or none in our tests, it missed measured formation enthalpies by 0.05 eV per atom and volumes by 1.5% on average. Its competing phases and elements may have used any of our builds. Put on one zero, their energies agreed within 0.13 meV per atom in nine of ten, but about one magnetic run in fifty ended in another state."}, "notes": ["A learned potential took the relaxation's first steps, and DFT finished it. No distortion of lower symmetry was looked for, except any that an order of spins or orbitals brings, so the crystal may be unstable against one.", "The values with spin–orbit coupling rest on a further run, with no atom moved. All the others leave it out.", "The hull is built from a list of measured and predicted phases of these elements, in the same method. Most of those were relaxed by a learned potential and then loosely by DFT, which in a few left the potential's cell as it was.", "In our tests the cohesive energies of 22 transition metals missed by 0.4 eV per atom on average, and a compound carries its elements' errors in proportion.", "The states at the Fermi level are averaged over about 0.1 eV.", "A label such as Ta1 counts that element's sites, in the structure's order.", "The formation energy is relative to bcc Ta, bcc V, α-Ga and graphite.", "Our list of phases has no other structure of this formula, so none was compared."], "structure": {"cell": {"a": 9.181, "b": 5.298, "c": 13.567, "beta": 103.06}, "sites": [["Ta", "8f", 0.1142, 0.0839, 0.0924], ["Ta", "8f", 0.2194, 0.083, 0.4076], ["V", "8f", 0.0551, 0.4171, 0.9166], ["Ga", "4e", 0, 0.8878, 0.25], ["Ga", "8f", 0.1521, 0.4316, 0.25], ["C", "4c", 0.25, 0.25, 0], ["C", "8f", 0.0819, 0.2544, 0.5]], "relaxed_in": "r²SCAN", "before_relaxation": {"source": "a calculated one from the Open Quantum Materials Database", "space_group": "C2/c", "cell": {"a": 9.226, "b": 5.331, "c": 13.664, "beta": 103.11}, "sites": [["Ta", "8f", 0.1139, 0.0837, 0.0916], ["Ta", "8f", 0.2196, 0.0826, 0.4083], ["V", "8f", 0.055, 0.4174, 0.917], ["Ga", "4e", 0, 0.8863, 0.25], ["Ga", "8f", 0.1532, 0.4281, 0.25], ["C", "4c", 0.25, 0.25, 0], ["C", "8f", 0.0819, 0.2541, 0.5]]}}, "values": {"formation_energy_eV_per_atom": -0.571, "energy_above_hull_meV_per_atom": 11, "cohesive_energy_eV_per_atom": 6.62, "band_gap_eV": 0.0, "states_at_fermi_level_per_eV_per_atom": 0.48, "unenhanced_sommerfeld_coefficient_mJ_per_K2_per_mol_of_atoms": 1.14, "density_g_per_cm3": 11.07, "volume_Å3_per_atom": 13.39, "magnetic_order": "none", "formation_energy_with_spin_orbit_eV_per_atom": -0.571, "band_gap_with_spin_orbit_eV": 0.0, "states_at_fermi_level_with_spin_orbit_per_eV_per_atom": 0.5, "dimensions_of_bonding": 3, "is_polar": false, "nearest_neighbours_Å": {"V–C": 2.06, "Ta–C": 2.15, "V–Ga": 2.72}, "neighbours": {"Ta1 and Ta2": "3 C at 2.15 to 2.17 Å, 3 Ga at 2.78 to 2.79 Å, 4 V at 2.92 to 3.07 Å and 5 Ta at 3.02 to 3.06 Å", "V": "3 C (2 at 2.06 and 1 at 2.09 Å), 3 Ga (1 at 2.72 and 2 at 2.73 Å), 1 V at 2.82 Å and 8 Ta (2 at 2.92, 5 at 3.06 and 1 at 3.07 Å)", "Ga1 and Ga2": "2 V at 2.72 to 2.73 Å, 4 Ta at 2.78 to 2.79 Å and 6 Ga (2 at 2.79 and 4 at 3.20 Å) [anticuboctahedron]", "C1": "2 V at 2.09 Å and 4 Ta at 2.15 Å [CV₂Ta₄ octahedron]", "C2": "2 V at 2.06 Å and 4 Ta (2 at 2.15 and 2 at 2.17 Å) [CV₂Ta₄ octahedron, angles 86 to 93°]"}, "lowest_mixture_of_other_formulas": [{"formula": "Ta3GaC2", "space_group": "P6_3/mmc", "share_of_atoms": 0.524, "formation_energy_eV_per_atom": -0.64, "structure_is_by_analogy": true}, {"formula": "Ta3V2Ga3C", "space_group": "P6_3/mcm", "share_of_atoms": 0.214, "formation_energy_eV_per_atom": -0.511, "structure_is_from": "our own calculations"}, {"formula": "V2GaC", "space_group": "P6_3/mmc", "share_of_atoms": 0.206, "formation_energy_eV_per_atom": -0.586, "structure_is_from": "the Materials Project"}, {"formula": "V2Ga5", "space_group": "P4/mbm", "share_of_atoms": 0.056, "formation_energy_eV_per_atom": -0.305, "structure_is_from": "the Materials Project"}], "energy_above_that_mixture_meV_per_atom": 11}, "notes_on_the_results": {"notes": ["Through its 3 C, each Ta shares edges with 2 Ta and 1 V, and corners with 5 Ta (Ta–C–Ta 90 to 180°) and 4 V. Through its 3 C, V shares edges with 2 Ta and 1 V, and corners with 8 Ta and 1 V (V–C–V 180°). That count leaves out Ga.", "No lower state came from starting with parallel or opposed spins."]}, "run_times": {"relaxation_and_ground_state": ["The learned potential PET-OMat, first guess at the structure, which DFT may not use (24 atoms): 10 s on 4 vCPUs (AMD EPYC).", "r²SCAN single point, 12 runs: from 10 s (24 atoms, 36 k-points, spin-polarised) to 47 s (48 atoms, 60 k-points, spin-polarised, light settings) on 16 vCPUs, summing to 4.5 min.", "r²SCAN relaxation, 2 runs (24 atoms): 16 s (120 k-points, 5 steps) and 21 s (288 k-points, 4 steps) on 16 vCPUs (AMD EPYC).", "r²SCAN single point with band energies (24 atoms, 180 k-points, bands at 234 k-points): 82 s on 16 vCPUs (Intel Xeon).", "r²SCAN single point with density of states (24 atoms, 72 k-points, 576-point k-mesh for the density of states): 48 s on 16 vCPUs (Intel Xeon).", "r²SCAN+SOC single point with density of states (24 atoms, 72 k-points, 576-point k-mesh for the density of states): 58 s on 16 vCPUs (AMD EPYC).", "Together these used 2.2 vCPU-hours."]}}